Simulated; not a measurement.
{"formula": "RbKGa2H8", "space_group": "R-3", "property": "electric field gradients and quadrupole couplings", "method": {"name": "r²SCAN", "program": "dft", "known_error": "In our tests on 74 crystals, 83 quadrupole couplings of various elements lay typically 10% from the measured ones, and within 25% four times in five, though small ones can be far off."}, "notes": ["The gradients are for atoms at rest. Vzz is the tensor's principal value of largest size. A coupling is the size of eQVzz/h, for the isotope's tabulated quadrupole moment Q (Stone, IAEA, INDC(NDS)-0833, 2021). A site's number counts its element's sites in the structure's order.", "Our tests had no ²H.", "The remaining notes are on the crystal's structure and ground state.", "The gap in r²SCAN is typically 20 to 30% too narrow, by our tests."], "values": {"sites": {"Rb": {"Vzz_1e21_V_per_m2": -1.07, "asymmetry": 0.0, "isotope": "87Rb", "quadrupole_coupling_size_MHz": 3.44, "highest_NQR_line_MHz": 1.72}, "K": {"Vzz_1e21_V_per_m2": 0.5, "asymmetry": 0.0, "isotope": "39K", "quadrupole_coupling_size_MHz": 0.723, "highest_NQR_line_MHz": 0.361}, "Ga": {"Vzz_1e21_V_per_m2": 0.63, "asymmetry": 0.0, "Vzz_axis": "along c (towards a neighbouring H)", "isotope": "69Ga", "quadrupole_coupling_size_MHz": 2.6, "highest_NQR_line_MHz": 1.3}, "H1": {"Vzz_1e21_V_per_m2": 0.96, "asymmetry": 0.0, "isotope": "2H", "quadrupole_coupling_size_MHz": 0.066, "highest_NQR_line_MHz": 0.05}, "H2": {"Vzz_1e21_V_per_m2": 0.98, "asymmetry": 0.07, "isotope": "2H", "quadrupole_coupling_size_MHz": 0.068, "highest_NQR_line_MHz": 0.052}}}, "structure": {"cell": {"a": 5.371, "c": 23.997}, "sites": [["Rb", "3a", 0, 0, 0], ["K", "3b", 0, 0, 0.5], ["Ga", "6c", 0, 0, 0.252], ["H", "6c", 0, 0, 0.3182], ["H", "18f", 0.021, 0.4446, 0.4363]], "relaxed_in": "r²SCAN", "starting_structure": "a calculated one from the Alexandria database"}, "ground_state": {"method": "r²SCAN", "program": "dft", "energy_above_hull_meV_per_atom": 13, "magnetic_order": "none"}, "notes_on_the_results": {"notes": ["By Löwdin's projections, Ga's p orbital along the axis of Vzz holds 0.74 electrons, and the two across it 0.75 each on average. These counts move charge from anions to cations, so they compare only between sites with like neighbours, and to about 0.03 electron. In our tests an imbalance of under 0.2 electron followed the gradient poorly."]}, "run_times": {"this_property": ["r²SCAN single point with electric field gradients (12 atoms, 196 k-points): 9 s on 4 vCPUs (Intel Xeon).", "r²SCAN single point (12 atoms, 196 k-points): 10 s on 4 vCPUs (Intel Xeon).", "Together these used 76 vCPU-seconds."]}}